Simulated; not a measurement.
{"material": "amorphous SiO₂/largely crystalline HfO₂ with an oxide layer of 50% Eu and 50% Zr", "family": "dipole layers between amorphous silica and largely crystalline hafnia", "design": {"dopant": "Zr", "codopant": "Eu", "share": 50}, "added_cations_1e14_per_cm2": {"Eu": 3.63, "Zr": 3.63}, "method": "Learned potentials made this structure. NEP89 quenched the two films, and PET-MAD relaxed them, and then, with every mass set to 25 u, melted the middle of the stack at 5000 K, held it at 3200 K for 4.5 ps, cooled it to 1400 K in 9 ps and then to 100 K, and relaxed it. r²SCAN in VASP at 420 eV (PAW, Γ point, dipole correction) then relaxed it for up to 12 steps, towards 0.12 eV/Å. Atoms tagged 0 stayed where the potentials put them, and those tagged 2 moved as one body. A threshold shift is the vacuum step of a blank, which is the same stack with a layer of HfO₂, less this stack's. The learned potential is poor for open 4f shells, so it melted Y in place of Eu, and only the DFT relaxation tells the two apart. There Eu is trivalent, with its 4f electrons held in the core, so their levels are left out of the gap. Our DFT code has no PAW file of Eu, Gd or Yb with 4f in the core, so VASP calculated these cells. The undoped ones are our DFT code's.", "check_against_measurements": "This method missed its check: for six elements, differences between mean shifts were 0.32 V off, where 0.25 was allowed and predicting no change gives 0.44. That supports a large change's direction, and not its size. The other quantities are unchecked. No measured shift was compared for Eu. No measured shift was compared for Zr.", "limits": "There is no silicon channel, gate metal or fixed charge, and the layer was put at the interface by hand. The potentials have no explicit long-range electrostatics. PET-MAD's energies favour large dipoles more than r²SCAN's do, so it probably exaggerates differences between layers. The slab's free faces can set its gap. The melt's height is fixed by an assumed volume for each oxide, which the added thickness mostly repeats.", "note": "This is one small glass. Its step scatters from glass to glass by 0.6 to 1.2 V, depending on the layer, so only the mean of many is a prediction. A state's shares are of its weight inside VASP's PAW spheres, and another division would give other shares.", "zero_of_the_shifts": "The blank only adds HfO₂ to HfO₂, which should shift nothing, yet its vacuum step lies 0.26 ± 0.05 V from that of the stack with no layer, for an unknown cause. So the zero of these shifts is unsure by about that much, and those from the blank were mostly more negative than the measured ones.", "threshold_shift_of_all_cells_V": {"mean": -0.274, "standard_error": 0.07, "cells": 127, "mean_from_the_stack_with_no_layer": -0.013}, "r2SCAN": {"vacuum_step_hafnia_less_silica_eV": -3.355, "slab_gap_eV": 0.995, "highest_filled_state_shares": {"Si": 0.02, "O": 0.98, "Hf": 0.0, "Zr": 0.0, "Eu": 0.0}, "lowest_empty_state_shares": {"Si": 0.0, "O": 0.14, "Hf": 0.85, "Zr": 0.01, "Eu": 0.0}, "threshold_shift_V": 1.963, "largest_force_left_eV_per_angstrom": 0.18, "dopants": {"Eu": {"effective_coordination_number": 4.76, "oxygen_bond_angstrom": 2.274, "share_of_its_oxygens_on_Si": 0.24, "share_of_its_oxygens_on_Hf": 0.59}, "Zr": {"effective_coordination_number": 4.45, "oxygen_bond_angstrom": 2.044, "share_of_its_oxygens_on_Si": 0.47, "share_of_its_oxygens_on_Hf": 0.35}}, "Si_O_Si_bridges": 41, "oxygens_on_one_Si": 14, "O_O_bonds": 0}, "structure_from_the_learned_potentials": {"cell_angstrom": [10.5, 10.5, 29.0], "elements": "Si O O O O O O O O O Si Si O Si O O O O O Si O O Si Si Si O O Si O O O O O Si Si Si Si O O O Si O Si O O Si O Si O O O O O O O Si Si O O Si O Si Si O O Si O O O O O Si Hf Hf O Hf Hf O O O Hf O Hf O O O O O O O O O O O Hf Hf O O O O O O O O O O O Hf O O O Hf O Hf Hf O Hf O O Hf O Hf Hf O O Hf O O Hf O O Hf Hf O Hf O O O Hf O Hf O O Hf Zr O O O O Zr O Zr O O Eu O O Eu Eu O O Zr Eu O O O", "tags": "0100100000001111101000011001101000111101010101101010101100100110000111101112121222122222222111221122211212211212121112121222111221112121111212211111111111111111111111", "positions_angstrom": [[1.001, 0.464, 6.081], [0.302, 8.884, 9.728], [0.733, 9.462, 5.455], [10.414, 1.648, 5.74], [1.421, 5.073, 11.959], [9.079, 9.995, 8.419], [3.467, 5.588, 7.294], [7.79, 6.24, 5.093], [2.524, 7.428, 5.468], [0.857, 7.606, 7.406], [3.625, 1.691, 6.545], [9.263, 5.832, 5.676], [7.581, 5.982, 16.006], [7.099, 2.71, 16.661], [5.354, 2.753, 12.232], [6.667, 5.234, 11.568], [8.458, 7.168, 10.505], [1.061, 4.887, 7.643], [5.897, 2.13, 15.674], [0.24, 6.236, 8.036], [2.949, 3.075, 7.032], [9.174, 3.035, 7.773], [0.988, 7.881, 5.804], [7.26, 6.025, 10.252], [2.635, 4.352, 11.149], [4.939, 6.402, 5.145], [7.831, 2.153, 5.715], [8.808, 4.963, 15.473], [0.199, 6.329, 9.63], [4.55, 7.909, 7.225], [4.611, 1.206, 10.232], [6.599, 3.22, 7.773], [0.977, 0.293, 7.687], [2.572, 4.368, 7.906], [5.407, 4.472, 12.292], [0.042, 10.288, 8.939], [10.063, 7.591, 10.407], [7.857, 9.937, 10.41], [10.41, 6.859, 5.084], [8.694, 10.319, 14.683], [3.802, 6.824, 6.26], [7.964, 2.256, 9.98], [9.294, 2.764, 6.149], [7.976, 4.827, 9.423], [5.089, 1.95, 5.877], [8.628, 0.911, 10.622], [2.666, 4.309, 9.515], [7.906, 3.385, 8.75], [9.294, 5.095, 13.938], [3.947, 0.714, 7.778], [6.383, 3.784, 17.678], [9.305, 6.053, 7.3], [10.222, 0.87, 10.135], [6.349, 5.993, 7.255], [4.054, 5.02, 11.599], [4.077, 1.804, 11.609], [7.565, 9.588, 8.749], [6.233, 4.165, 5.318], [0.053, 7.775, 11.932], [6.339, 5.727, 5.648], [6.504, 0.295, 8.523], [4.911, 0.132, 8.984], [2.566, 0.304, 13.832], [2.498, 0.951, 5.633], [7.126, 8.416, 7.73], [6.422, 2.822, 6.186], [9.533, 4.225, 5.424], [4.03, 0.132, 16.642], [6.059, 6.792, 9.513], [3.601, 0.608, 12.615], [4.816, 9.123, 9.411], [5.906, 7.376, 7.96], [1.844, 2.769, 19.74], [8.9, 2.802, 19.84], [7.23, 1.609, 19.923], [8.872, 7.021, 23.488], [5.332, 7.844, 19.869], [1.868, 8.275, 21.903], [3.525, 6.845, 19.905], [1.871, 0.3, 22.098], [3.621, 9.687, 22.387], [5.371, 8.275, 21.905], [7.293, 5.516, 18.56], [0.124, 5.871, 23.911], [3.621, 3.064, 23.858], [8.871, 5.548, 22.102], [0.121, 8.311, 23.86], [5.369, 3.024, 21.902], [7.117, 3.063, 23.858], [7.12, 8.313, 23.863], [3.622, 0.624, 23.912], [2.974, 9.433, 14.658], [3.602, 1.638, 20.178], [3.567, 9.346, 20.354], [3.621, 4.436, 22.387], [0.121, 9.686, 22.39], [3.88, 4.218, 16.738], [1.03, 0.03, 13.397], [0.122, 3.063, 23.856], [7.12, 0.624, 23.916], [1.871, 3.026, 21.902], [7.166, 9.412, 20.218], [0.119, 4.132, 20.291], [3.622, 5.873, 23.914], [5.382, 6.231, 18.212], [8.87, 8.275, 21.905], [5.373, 0.3, 22.098], [6.987, 10.495, 18.416], [3.796, 4.146, 19.967], [5.37, 5.55, 22.099], [1.892, 6.737, 17.811], [7.12, 9.686, 22.392], [0.059, 1.709, 19.45], [1.872, 7.02, 23.485], [5.468, 2.745, 19.823], [8.908, 4.206, 18.417], [5.046, 9.309, 15.6], [8.87, 0.299, 22.103], [8.827, 6.879, 18.146], [5.372, 1.771, 23.486], [5.82, 10.0, 13.981], [8.871, 1.771, 23.487], [5.37, 7.021, 23.488], [7.119, 5.874, 23.912], [2.148, 9.348, 18.239], [3.692, 0.144, 18.764], [5.286, 1.445, 18.276], [0.122, 0.624, 23.912], [1.872, 1.773, 23.485], [0.167, 6.874, 19.854], [0.176, 9.408, 20.161], [1.846, 8.052, 19.791], [7.12, 4.437, 22.387], [1.718, 4.227, 18.362], [0.122, 4.436, 22.386], [7.966, 1.56, 17.396], [7.023, 4.204, 20.221], [7.148, 6.899, 20.04], [8.918, 8.165, 19.787], [1.874, 5.551, 22.095], [0.067, 5.438, 18.372], [3.617, 8.314, 23.857], [8.87, 3.025, 21.903], [3.417, 5.409, 18.39], [0.305, 6.219, 13.278], [10.11, 5.287, 16.386], [1.623, 6.688, 14.653], [2.344, 1.629, 17.928], [2.776, 2.772, 11.544], [9.784, 9.667, 13.209], [8.645, 0.87, 12.265], [3.796, 2.144, 16.349], [0.363, 8.99, 16.371], [4.225, 7.473, 15.93], [5.363, 5.579, 15.743], [6.811, 9.38, 16.576], [9.587, 7.878, 14.162], [0.328, 0.029, 18.017], [7.077, 1.117, 13.857], [5.458, 4.806, 13.852], [8.104, 3.462, 15.599], [2.059, 8.0, 15.988], [8.728, 8.345, 16.111], [5.255, 9.277, 18.513], [8.846, 9.564, 18.245], [2.721, 1.634, 14.814]]}, "structure_after_r2SCAN": {"cell_angstrom": [10.5, 10.5, 29.0], "elements": "Si O O O O O O O O O Si Si O Si O O O O O Si O O Si Si Si O O Si O O O O O Si Si Si Si O O O Si O Si O O Si O Si O O O O O O O Si Si O O Si O Si Si O O Si O O O O O Si Hf Hf O Hf Hf O O O Hf O Hf O O O O O O O O O O O Hf Hf O O O O O O O O O O O Hf O O O Hf O Hf Hf O Hf O O Hf O Hf Hf O O Hf O O Hf O O Hf Hf O Hf O O O Hf O Hf O O Hf Zr O O O O Zr O Zr O O Eu O O Eu Eu O O Zr Eu O O O", "tags": "0100100000001111101000011001101000111101010101101010101100100110000111101112121222122222222111221122211212211212121112121222111221112121111212211111111111111111111111", "positions_angstrom": [[1.001, 0.464, 6.081], [0.35, 8.914, 9.719], [0.733, 9.462, 5.455], [10.414, 1.648, 5.74], [1.65, 5.176, 11.96], [9.079, 9.995, 8.419], [3.467, 5.588, 7.294], [7.79, 6.24, 5.093], [2.524, 7.428, 5.468], [0.857, 7.606, 7.406], [3.625, 1.691, 6.545], [9.263, 5.832, 5.676], [8.08, 6.174, 16.137], [7.585, 2.905, 16.784], [5.591, 2.849, 12.188], [6.845, 5.359, 11.615], [8.514, 7.232, 10.436], [1.061, 4.887, 7.643], [6.356, 2.391, 15.801], [0.24, 6.236, 8.036], [2.949, 3.075, 7.032], [9.174, 3.035, 7.773], [0.988, 7.881, 5.804], [7.332, 6.08, 10.216], [2.821, 4.394, 11.133], [4.939, 6.402, 5.145], [7.831, 2.153, 5.715], [9.314, 5.163, 15.594], [0.245, 6.34, 9.637], [4.55, 7.909, 7.225], [4.698, 1.299, 10.203], [6.599, 3.22, 7.773], [0.977, 0.293, 7.687], [2.572, 4.368, 7.906], [5.595, 4.549, 12.271], [0.055, 10.292, 8.911], [10.112, 7.624, 10.374], [7.878, 9.972, 10.415], [10.41, 6.859, 5.084], [9.095, 10.498, 14.675], [3.802, 6.824, 6.26], [7.993, 2.275, 10.0], [9.294, 2.764, 6.149], [7.989, 4.835, 9.414], [5.089, 1.95, 5.877], [8.686, 0.919, 10.58], [2.731, 4.297, 9.519], [7.906, 3.385, 8.75], [9.712, 5.295, 14.042], [3.947, 0.714, 7.778], [6.879, 3.945, 17.858], [9.305, 6.053, 7.3], [10.272, 0.897, 10.087], [6.349, 5.993, 7.255], [4.247, 5.067, 11.553], [4.3, 1.897, 11.608], [7.565, 9.588, 8.749], [6.233, 4.165, 5.318], [0.103, 7.833, 11.904], [6.339, 5.727, 5.648], [6.504, 0.295, 8.523], [4.917, 0.138, 8.992], [2.94, 0.459, 13.936], [2.498, 0.951, 5.633], [7.126, 8.416, 7.73], [6.422, 2.822, 6.186], [9.533, 4.225, 5.424], [4.533, 0.414, 16.734], [6.084, 6.804, 9.518], [3.973, 0.745, 12.727], [4.8, 9.165, 9.489], [5.906, 7.376, 7.96], [2.378, 3.0, 19.798], [9.429, 3.027, 19.9], [7.777, 1.846, 20.014], [9.403, 7.224, 23.531], [5.84, 8.04, 19.917], [2.399, 8.478, 21.947], [4.022, 7.075, 19.965], [2.402, 0.504, 22.142], [4.152, 9.891, 22.43], [5.901, 8.479, 21.949], [7.803, 5.735, 18.636], [0.655, 6.074, 23.955], [4.151, 3.268, 23.902], [9.402, 5.752, 22.145], [0.652, 8.514, 23.904], [5.9, 3.228, 21.945], [7.648, 3.266, 23.901], [7.651, 8.517, 23.906], [4.153, 0.828, 23.955], [3.381, 9.635, 14.826], [4.116, 1.863, 20.236], [4.099, 9.566, 20.416], [4.152, 4.639, 22.43], [0.652, 9.889, 22.433], [4.369, 4.435, 16.84], [1.416, 0.159, 13.467], [0.652, 3.266, 23.9], [7.651, 0.827, 23.96], [2.402, 3.229, 21.946], [7.663, 9.623, 20.281], [0.631, 4.369, 20.356], [4.152, 6.077, 23.958], [5.896, 6.441, 18.316], [9.401, 8.479, 21.949], [5.904, 0.503, 22.141], [7.491, 10.695, 18.49], [4.325, 4.368, 20.034], [5.901, 5.753, 22.142], [2.394, 6.951, 17.887], [7.651, 9.889, 22.435], [0.595, 1.96, 19.536], [2.403, 7.224, 23.529], [6.021, 2.964, 19.871], [9.425, 4.43, 18.486], [5.463, 9.499, 15.762], [9.401, 0.502, 22.146], [9.357, 7.071, 18.244], [5.902, 1.974, 23.529], [6.181, 10.107, 14.121], [9.402, 1.975, 23.53], [5.901, 7.224, 23.531], [7.65, 6.078, 23.955], [2.665, 9.605, 18.327], [4.212, 0.371, 18.837], [5.856, 1.589, 18.418], [0.652, 0.827, 23.956], [2.403, 1.976, 23.529], [0.697, 7.112, 19.92], [0.691, 9.624, 20.233], [2.361, 8.292, 19.836], [7.65, 4.64, 22.43], [2.237, 4.471, 18.461], [0.653, 4.64, 22.43], [8.48, 1.752, 17.489], [7.567, 4.429, 20.304], [7.672, 7.129, 20.094], [9.446, 8.377, 19.842], [2.404, 5.754, 22.139], [0.584, 5.665, 18.458], [4.148, 8.518, 23.901], [9.401, 3.228, 21.947], [3.93, 5.64, 18.469], [0.678, 6.389, 13.251], [10.634, 5.502, 16.474], [2.09, 6.846, 14.574], [2.878, 1.897, 18.005], [2.971, 2.842, 11.637], [10.156, 9.829, 13.173], [8.866, 0.885, 12.226], [4.218, 2.382, 16.374], [0.853, 9.107, 16.467], [4.675, 7.644, 16.026], [5.839, 5.729, 15.728], [7.268, 9.665, 16.663], [10.115, 8.105, 14.23], [0.83, 0.297, 17.992], [7.403, 1.29, 13.866], [5.642, 4.845, 13.853], [8.594, 3.684, 15.756], [2.499, 8.085, 15.975], [9.177, 8.547, 16.162], [5.742, 9.46, 18.559], [9.342, 9.763, 18.322], [3.068, 1.802, 14.913]]}, "run_times": ["melt and quench of 2 cells with the learned potential PET-MAD, 64 runs (166 atoms): 3,130 to 5,239 s each on 4 vCPUs (AMD EPYC, Intel Xeon).", "r²SCAN relaxation in VASP, 128 runs (166 atoms): 823 to 12,157 s each on 16 vCPUs (AMD EPYC, Intel Xeon).", "HSE06 single point in VASP, 4 runs (166 atoms): 1,653 to 2,322 s each on 16 vCPUs (AMD EPYC, Intel Xeon)."]}